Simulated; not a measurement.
{"formula": "C7H8BrNO", "space_group": "P-1", "property": "relaxed structure and formation energy", "method": {"name": "r²SCAN+rVV10", "program": "dft", "known_error": "On molecular and organic crystals with hydrogen in our tests, none with a Hubbard U, it put 14 formation energies 0.1 eV per atom below their measured enthalpies, and made volumes 5% too small, on average. Its competing phases and elements may have used any of our builds. Put on one zero, their energies agreed within 0.13 meV per atom in nine of ten, but about one magnetic run in fifty ended in another state."}, "notes": ["The hull is built from a list of measured and predicted phases of these elements, in the same method. Most of those were relaxed by a learned potential and then loosely by DFT, which in a few left the potential's cell as it was.", "The formation energy leaves out zero-point energy, which matters with so much hydrogen.", "The cohesive energy is relative to free atoms, and not to free molecules.", "An organic compound can lie far above the hull and still keep, since its bonds change only over high barriers.", "The groups are judged by their atoms' distances, and leave out bonds to metals.", "A label such as C1 counts that element's sites, in the structure's order.", "The formation energy is relative to graphite, H₂ molecules, O₂ molecules, N₂ molecules and solid Br₂.", "Our list of phases has no other structure of this formula, so none was compared.", "In a crystal of molecules, the gap in r²SCAN+rVV10 was typically 35 to 45% narrower than by G₀W₀ in our tests."], "values": {"formation_energy_eV_per_atom": -0.174, "energy_above_hull_meV_per_atom": 240, "cohesive_energy_eV_per_atom": 4.72, "band_gap_eV": 3.52, "gap_is_direct": false, "least_direct_gap_eV": 3.58, "density_g_per_cm3": 1.83, "volume_Å3_per_atom": 10.2, "magnetic_order": "none", "covalent_groups_of_non_metals_per_formula_unit": {"C7H8BrNO": 1}, "dimensions_of_bonding": 0, "is_polar": false, "nearest_neighbours_Å": {"H–O": 0.99, "C–H": 1.08, "C–N": 1.31, "C–O": 1.35, "C–C": 1.38, "C–Br": 1.91}, "neighbours": {"C1 and C7": "1 H at 1.08 Å and 2 C at 1.38 to 1.39 Å (C–C–C 118°)", "C2 and C11": "3 C at 1.39 to 1.49 Å", "C3 and C12": "1 O at 1.35 Å and 2 C at 1.40 Å", "C4 and C5": "1 N at 1.31 to 1.32 Å, 1 C at 1.38 Å (N–C–C 124 to 125°) and 1 Br at 1.91 Å", "C6, C10, C13 and C14": "3 H at 1.09 to 1.10 Å and 1 C at 1.49 Å", "C8 and C9": "1 N at 1.34 to 1.35 Å and 2 C at 1.40 to 1.49 Å", "H1": "1 O at 0.99 Å, facing 1 N at 1.85 Å (O–H···N 159°)", "H2, H3, H4, H5, H6, H7, H8, H9, H10, H11, H12, H13, H14 and H15": "1 C at 1.08 to 1.10 Å", "H16": "1 O at 1.01 Å, facing 1 N at 1.69 Å (O–H···N 163°)", "O1 and O2": "1 H at 0.99 to 1.01 Å and 1 C at 1.35 Å", "N1 and N2": "2 C at 1.31 to 1.35 Å (118 to 119° apart)", "Br1 and Br2": "1 C at 1.91 Å"}, "lowest_mixture_of_other_formulas": [{"formula": "C", "share_of_atoms": 0.361}, {"formula": "NH4Br", "space_group": "P-43m", "share_of_atoms": 0.333, "formation_energy_eV_per_atom": -0.6, "structure_is_from": "the Materials Project"}, {"formula": "H2O", "space_group": "R-3", "share_of_atoms": 0.167, "formation_energy_eV_per_atom": -1.067, "structure_is_from": "the Materials Project"}, {"formula": "CH4", "space_group": "I-43m", "share_of_atoms": 0.139, "formation_energy_eV_per_atom": -0.258, "structure_is_from": "the Materials Project"}], "energy_above_that_mixture_meV_per_atom": 240}, "structure": {"cell": {"a": 7.626, "b": 8.921, "c": 11.355, "alpha": 75.5, "beta": 79.59, "gamma": 90.02}, "sites": [["C", "2i", 0.0226, 0.3221, 0.145], ["C", "2i", 0.0487, 0.1672, 0.1468], ["C", "2i", 0.0973, 0.9393, 0.8021], ["C", "2i", 0.1469, 0.6371, 0.8115], ["C", "2i", 0.195, 0.6983, 0.3894], ["C", "2i", 0.2239, 0.1171, 0.0905], ["C", "2i", 0.2431, 0.5571, 0.4555], ["C", "2i", 0.2656, 0.8857, 0.7642], ["C", "2i", 0.2851, 0.6443, 0.2019], ["C", "2i", 0.3052, 0.6988, 0.0645], ["C", "2i", 0.3171, 0.4533, 0.3898], ["C", "2i", 0.3416, 0.4996, 0.2599], ["C", "2i", 0.3672, 0.2973, 0.4557], ["C", "2i", 0.4273, 0.9926, 0.7148], ["H", "2i", 0.0355, 0.8701, 0.2147], ["H", "2i", 0.1322, 0.4074, 0.1083], ["H", "2i", 0.1743, 0.7065, 0.0374], ["H", "2i", 0.2094, 0.0815, 0.0069], ["H", "2i", 0.2223, 0.5274, 0.5556], ["H", "2i", 0.2698, 0.0175, 0.1531], ["H", "2i", 0.3242, 0.2121, 0.0651], ["H", "2i", 0.3116, 0.2067, 0.4217], ["H", "2i", 0.3167, 0.2753, 0.5549], ["H", "2i", 0.3691, 0.8152, 0.032], ["H", "2i", 0.3844, 0.6213, 0.0185], ["H", "2i", 0.4405, 0.0394, 0.6148], ["H", "2i", 0.4206, 0.0909, 0.7562], ["H", "2i", 0.4533, 0.0701, 0.269], ["H", "2i", 0.5121, 0.2875, 0.4404], ["H", "2i", 0.5132, 0.3463, 0.2211], ["O", "2i", 0.0856, 0.0927, 0.7932], ["O", "2i", 0.4123, 0.406, 0.1889], ["N", "2i", 0.2102, 0.7412, 0.2684], ["N", "2i", 0.2872, 0.7347, 0.7706], ["Br", "2i", 0.1055, 0.846, 0.479], ["Br", "2i", 0.1861, 0.4254, 0.8114]], "relaxed_in": "r²SCAN+rVV10", "before_relaxation": {"source": "a measured one from the Crystallography Open Database", "space_group": "P-1", "cell": {"a": 7.854, "b": 9.02, "c": 11.476, "alpha": 77.04, "beta": 80.09, "gamma": 89.12}, "sites": [["C", "2i", 0.02, 0.312, 0.1483], ["C", "2i", 0.0487, 0.1603, 0.147], ["C", "2i", 0.0911, 0.942, 0.8082], ["C", "2i", 0.1456, 0.6455, 0.8103], ["C", "2i", 0.1954, 0.6959, 0.3886], ["C", "2i", 0.2225, 0.1094, 0.0944], ["C", "2i", 0.245, 0.5586, 0.4528], ["C", "2i", 0.2555, 0.8891, 0.7711], ["C", "2i", 0.2854, 0.6358, 0.2049], ["C", "2i", 0.306, 0.6846, 0.0696], ["C", "2i", 0.3185, 0.4534, 0.3891], ["C", "2i", 0.3423, 0.4949, 0.2624], ["C", "2i", 0.3702, 0.2996, 0.4535], ["C", "2i", 0.4095, 0.9958, 0.7278], ["H", "2i", 0.0196, 0.8773, 0.2044], ["H", "2i", 0.11, 0.385, 0.1216], ["H", "2i", 0.1935, 0.6907, 0.0459], ["H", "2i", 0.2143, 0.0778, 0.0206], ["H", "2i", 0.2292, 0.5382, 0.537], ["H", "2i", 0.2605, 0.0247, 0.1507], ["H", "2i", 0.306, 0.1925, 0.0757], ["H", "2i", 0.321, 0.2187, 0.4253], ["H", "2i", 0.3306, 0.2831, 0.5396], ["H", "2i", 0.3599, 0.7847, 0.0437], ["H", "2i", 0.3753, 0.6143, 0.0318], ["H", "2i", 0.4075, 0.0522, 0.6473], ["H", "2i", 0.4084, 0.0646, 0.7802], ["H", "2i", 0.4864, 0.062, 0.2731], ["H", "2i", 0.495, 0.2907, 0.4388], ["H", "2i", 0.4964, 0.3548, 0.2154], ["O", "2i", 0.0784, 0.0941, 0.8039], ["O", "2i", 0.4117, 0.3995, 0.1913], ["N", "2i", 0.21, 0.7352, 0.2692], ["N", "2i", 0.2812, 0.7404, 0.7732], ["Br", "2i", 0.1037, 0.8443, 0.4756], ["Br", "2i", 0.1866, 0.4371, 0.8089]]}}, "measured": ["Measured at 150 K: a = 7.854 Å, b = 9.020 Å, c = 11.476 Å, α = 77.04°, β = 80.09° and γ = 89.12° (Donohoe et al., Chemical communications (Cambridge, England), 2009; COD 7104472). The relaxed volume is 5.8% smaller. In the measured cell, the relaxed fractional coordinates put every atom but H within 0.20 Å of its measured place, and every H within 0.46 Å. A measured place of H is often rough, above all where it was found with X-rays, which hardly see H and put it too near the atom that it is bonded to."], "notes_on_the_results": {"notes": ["DFT reaches this structure both by itself and after a learned potential has taken the relaxation's first steps. No distortion of lower symmetry was looked for, except any that an order of spins or orbitals brings, so the crystal may be unstable against one.", "Its volume ends 6% smaller than in the measured structure from which it began. The calculation leaves out thermal and zero-point expansion.", "The strongest bonds, judged by their lengths, form separate C₇H₈ONBr groups, and the shortest contact between those is H–N at 1.69 Å. Between atoms other than H it is O–N at 2.67 Å.", "No moments survive from a start with parallel spins.", "The band gap is indirect, from the zone-boundary point k = (0, 0.5, 0) to Γ. The least direct gap lies at Γ. Here k is in the reciprocal axes of the conventional cell."]}, "run_times": {"relaxation_and_ground_state": ["The learned potential PET-MAD, first guess at the structure, which DFT may not use (72 atoms): 59 s on 4 vCPUs (Intel Xeon).", "r²SCAN+rVV10 single point, 2 runs (72 atoms, 18 k-points, spin-polarised): 20 to 45 s each on 16 vCPUs (Intel Xeon).", "r²SCAN+rVV10 relaxation, 4 runs (72 atoms): from 15 s (18 k-points, 2 steps) to 2.5 min (18 k-points, 15 steps) on 16 vCPUs (Intel Xeon), summing to 4.3 min.", "r²SCAN+rVV10 single point with band energies, 3 runs (72 atoms, 18 k-points): from 12 s (bands at 15 k-points) to 59 s (bands at 79 k-points) on 16 vCPUs, summing to 1.9 min.", "Together these used 2.0 vCPU-hours."]}}